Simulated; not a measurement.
{"fragment": "SiHI2", "formula": "SiHI2", "covered_by": "iPr-dad*, 1 in the cell, or 0.6 a nm²", "abbreviations": {"iPr-dad": "1,4-diisopropyl-1,4-diazabutadiene, C8H16N2"}, "face": "NiSi(111)", "about": "Part of a network of reactions for the thermal atomic layer deposition of NiSi on itself. The slab was cut from the crystal at rev-vdW-DF2's lattice (a = 5.156, b = 3.364, c = 5.600 Å), and is 8.2 Å thick, with its lowest 57% of atoms held and Ni and Si outermost. In rev-vdW-DF2 it had the lowest surface energy, by only 1 to 3%, of 39 endings of 9 low-index faces that aren't polar, each in its smallest cell, at chemical potentials midway between those of the film's equilibria with its two neighbouring solids. In rev-vdW-DF2's tests of this slab with Cl, CO and an adatom, a finer k-mesh than the energies' moved an energy of adsorption by up to 0.01 eV (0.8%), a wider cell (where the site was the same) by 0.009 eV (0.7%), and more held layers by 0.03 eV (2.3%), where the percentages are of those energies' mean size.", "method": "Plane-wave PAW DFT in our DFT code. rev-vdW-DF2 made the structures and vibrations, from starts that learned potentials proposed, and r²SCAN+rVV10, optB88-vdW and RPBE are single points on those structures. optB88-vdW is close kin to rev-vdW-DF2, so their agreement shows little. RPBE has no dispersion, so it binds large fragments too weakly, to the slab and to each other. A star marks what is adsorbed. Energies are electronic, with no zero-point energy unless they say so. PET-MAD ran with D3 dispersion. The slab is Ni56Si64, with its lowest 68 atoms held, in a cell of 1.54 nm² by 25 Å, with a dipole correction. Its k-mesh is 2×2 shifted for structures and 3×3 shifted for energies, which are extrapolated from a Gaussian smearing of 0.2 eV. Each energy had a search for lower electronic states. rev-vdW-DF2's also tested for a magnet, and the other methods have spin only where it found one. In a bond or a structure the slab's atoms are marked (s) and the layer's (l), and z is from the slab's highest atom under the layer alone. Atoms count as bonded within 1.22 times the sum of their covalent radii plus 0.1 Å, and hollows of different stacking aren't told apart. Wavenumbers are with the slab held still, so by the reduced mass the stretch of a bond to one of its atoms is too low, by up to about half where that atom is much the lighter. The layer is held still too, so the stretch of a heavy atom's bond to one of its light atoms can be several times too low. The layer's copies are spectators, and whatever the equation names is added to them. Every structure has that same count, which stay whole on the slab but are arranged anew, and its energy is taken against the layer alone, as its own search arranged it, which needn't be the lowest way. What is added can squeeze the spectators into the rest of a small cell, which can cost more than on a wide face at this coverage. Only a metal atom that is added, bare or in a complex, may bond to spectators, and not if one of its ligands is their like. Any other bond to one counts as another species, and so as another step. Whether such a layer would form, or last at a process's temperature, isn't tested here.", "the_layer_alone_in_rev-vdW-DF2": {"copies_by_their_bonds": {"C to 1 Si; N to 1 Si (×2)": 1}}, "known_errors": ["Against 9 binding energies of H, O and small molecules on Ru, Rh and Ir, derived from measurements, the mean absolute error was 0.33 eV (29% of the mean size) in rev-vdW-DF2, 0.49 (43%) in r²SCAN+rVV10, 0.33 (29%) in optB88-vdW and 0.29 (25%) in RPBE. In rev-vdW-DF2, all of them were too strong. RPBE's error is mostly that of NH₃ and two alkanes, which it binds too weakly or not at all. In rev-vdW-DF2, 7 differences between them of over 0.2 eV (0.61 on average) were 25% off, and 100% had the right sign. So rev-vdW-DF2 missed our pass mark (0.2 eV and 25%, with differences under 50% off and 85% right in sign). Trends between faces are barely tested. No measured case had a halogen, a precursor or a large ligand, or was on Mo or a compound.", "That check is of clean faces. Among spectators only two values were checked, water's binding among O on Ru and CO's barrier to burning among O on Rh (with 0.44 of a layer, against the measured 0.5), and the mean absolute error was 0.18 eV (20% of the mean size) in rev-vdW-DF2, 0.33 (37%) in r²SCAN+rVV10, 0.18 (21%) in optB88-vdW and 0.27 (30%) in RPBE. These are too few for a pass.", "A lower arrangement may exist. A fragment that is no step's reactant has seldom had such a start.", "Of 161 random states and tops on covered faces, a search twice as long from another seed found one lower by over 0.1 eV for 29 (18%), by 1.12 eV at most, and only a higher one for 25. It found one for 1 of the 2 that had none.", "In 14 random cases with no spin in the narrower cells, VASP's r²SCAN+rVV10 gave the saddles' heights over their two ends within 0.008 eV of this program's on average (1.0% of their mean size), and 0.04 eV at worst."], "search": "The learned potential PET-MAD relaxed 64 starts, and then 32 changes to the lowest. Some were set aside, as it broke up (11 starts); one of the slab's atoms left its site (1 start). Another learned potential relaxed the lowest again. DFT relaxed 4 of the proposed structures.", "reaction": "2 HI(g) + SiH4(g) → SiHI2* + 2.5 H2(g)", "its_energy_eV": {"covered": {"rev-vdW-DF2": -2.78, "r²SCAN+rVV10": -2.94, "optB88-vdW": -2.91, "RPBE": -1.72, "range": "1.22 eV, 47% of their mean size (0.16 eV without RPBE)", "signs": "agree"}, "clean": {"rev-vdW-DF2": -2.79, "r²SCAN+rVV10": -2.93, "optB88-vdW": -2.8, "RPBE": -1.67}}, "rise_from_the_clean_face_eV": {"rev-vdW-DF2": 0.01, "r²SCAN+rVV10": -0.01, "optB88-vdW": -0.11, "RPBE": -0.05, "range": "0.12 eV, of values near zero (0.12 eV without RPBE)", "signs": "too near zero to tell"}, "in_rev-vdW-DF2": {"bonded": "Si to 1 Si", "bonded_on_the_clean_face": "Si to 1 Ni; I to 1 Si", "bonds_to_the_slab_Å": {"Si2–Si(s)": [2.35]}, "own_bonds_Å": {"I1–Si2": 2.49, "Si2–H3": 1.5, "Si2–I4": 2.5}, "bader_charge_e": -0.31, "bader_charges_e": {"I1": -0.51, "Si2": 1.31, "H3": -0.62, "I4": -0.48}, "work_function_eV": {"the_layer_alone": 3.88, "with_it": 4.22}, "wavenumbers_cm-1": "13 20 27 49 51 93 234 337 351 645 664 2099", "to_the_nearest_spectators_Å": ["I1–H(l) 3.20"], "structure_Å": "I1 0.00 0.00 3.63; Si2 -1.23 1.65 2.22; H3 -0.51 2.95 2.44; I4 -3.47 1.99 3.28; Si(s) -1.22 0.95 -0.02; H(l) 1.43 -2.68 2.64"}, "notes": ["Some of the clean face's values are from a cell of another width."], "doubts": ["Some of these results are doubtful; see the notes after them."], "notes_on_the_results": {"doubts": ["In rev-vdW-DF2 1 of 5 starts of SiHI2* on the clean face didn't stay as they were. The lowest of those became SiI2* + H*, 0.13 eV below the given state, which may be short-lived."]}, "run_times": ["a search for a fragment's layers with the learned potential PET-MAD (276 atoms): 7,691 s on 16 vCPUs (AMD EPYC).", "anneals by molecular dynamics, and relaxations with a learned potential, and not DFT (146 atoms): 81 s on one shared H100.", "relaxations with a learned potential, and not DFT, 2 runs (146 to 150 atoms): 2 to 3 s each on one shared H100.", "rev-vdW-DF2 relaxation of a slab in our DFT code, 8 runs (146 to 150 atoms): 213 to 655 s each on 16 vCPUs (AMD EPYC, Intel Xeon).", "rev-vdW-DF2 single point on a slab in our DFT code, with a search for lower electronic states, 5 runs (146 to 150 atoms): 151 to 1,821 s each on 16 vCPUs (AMD EPYC, Intel Xeon).", "a search for a fragment's poses with the learned potential PET-MAD (124 atoms): 682 s on 16 vCPUs (AMD EPYC).", "a search for a fragment's poses among spectators with the learned potential PET-MAD (150 atoms): 569 s on 16 vCPUs (AMD EPYC).", "r²SCAN+rVV10 single point on a slab in our DFT code, with a search for lower electronic states, 2 runs (146 to 150 atoms): 272 to 288 s each on 16 vCPUs (AMD EPYC).", "optB88-vdW single point on a slab in our DFT code, with a search for lower electronic states, 2 runs (146 to 150 atoms): 101 to 265 s each on 16 vCPUs (AMD EPYC, Intel Xeon).", "RPBE single point on a slab in our DFT code, with a search for lower electronic states, 2 runs (146 to 150 atoms): 93 to 114 s each on 16 vCPUs (AMD EPYC, Intel Xeon).", "rev-vdW-DF2 force constants of an adsorbate by finite differences in our DFT code (150 atoms): 1,911 s on 16 vCPUs (Intel Xeon)."]}